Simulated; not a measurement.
{"formula": "C4H6CuO6", "space_group": "P2_1/c", "property": "band gap and magnetic moments under pressure", "method": {"name": "r²SCAN+rVV10, from cells of slightly less and more volume with the shape and atoms relaxed, at 0 K", "program": "dft", "known_error": "In our tests of r²SCAN on nine mostly stiff crystals without moments, the gap's dE/d ln V was on average 1.0 eV from the measured one and its dE/dP 7 meV per GPa, though a soft crystal's error per GPa can be many times that, and those tests say nothing of a magnet's slopes."}, "notes": ["Its molecules, chains or layers are only weakly bound to one another, so the modulus, and any slope per GPa, is rough.", "The remaining notes are on the crystal's structure and ground state.", "r²SCAN binds monovalent Cu in oxides too weakly against divalent Cu and the metal, by about 0.1 eV for each Cu atom in our test against measurement. So it makes Cu₂O unstable against CuO and Cu, though the real one is stable.", "Without a U, the gap in r²SCAN+rVV10 of a compound with moments on an open d shell can be several times too narrow.", "r²SCAN+rVV10 can choose the wrong magnetic order, or give one to a crystal that really has none."], "caution": "The crystal's structure or ground state is in some doubt; see the notes after the results.", "structure": {"cell": {"a": 5.1, "b": 6.603, "c": 9.568, "beta": 112.81}, "sites": [["Cu", "2a", 0, 0, 0], ["H", "4e", 0.199, -0.0087, 0.4196], ["H", "4e", 0.3284, 0.195, 0.3418], ["H", "4e", 0.459, 0.1964, 0.0821], ["C", "4e", 0.1172, 0.7059, 0.2085], ["C", "4e", 0.184, 0.1543, 0.3971], ["O", "4e", 0.2265, 0.6181, 0.3338], ["O", "4e", 0.2483, 0.66, 0.6651], ["O", "4e", 0.2512, 0.2366, 0.0357]], "relaxed_in": "r²SCAN+rVV10", "starting_structure": "a measured one from the Crystallography Open Database"}, "values": {"gap_slope_with_pressure_meV_per_GPa": -84.8, "gap_slope_with_log_volume_eV": 1.17, "least_direct_gap_slope_with_log_volume_eV": 1.21, "log_moment_slope_with_log_volume": 0.02, "hydrostatic_bulk_modulus_GPa": 13.8}, "ground_state": {"method": "r²SCAN+rVV10", "program": "dft", "energy_above_hull_meV_per_atom": 152, "band_gap_eV": 1.72, "magnetic_order": "ferromagnetic", "kind_of_order_is_decided_in_this_method": false}, "notes_on_the_results": {"notes": ["With 2% less and more volume (steps of 0.02 in ln V), and the shape and atoms relaxed, in the same magnetic order, the pressure changes by +0.30 and −0.25 GPa, which is a bulk modulus of 13.8 GPa. Each 1% of volume changes a by 0.24%, b by 0.73% and c by 0.06%, and the angles too.", "The r²SCAN+rVV10 gap changes by −23 meV when squeezed and by +24 meV when stretched, so dE/d ln V is 1.17 eV and dE/dP is −84.8 meV per GPa.", "The least direct gap changes by −24 meV when squeezed and by +25 meV when stretched, so its dE/d ln V is 1.21 eV and its dE/dP is −87.4 meV per GPa.", "The integral of the spin density's size, which is 0.07 μB per atom, changes by −0.04% when squeezed and by +0.04% when stretched, so d ln m/d ln V is 0.02. The net moment doesn't change.", "The remaining notes are on the crystal's structure and ground state.", "Its volume ends 10% smaller and its cell's b ends 10% shorter than in the measured structure from which it began. The calculation leaves out thermal and zero-point expansion.", "The magnetic order is undecided, since the lowest states are too close to rank with confidence.", "The gap depends on the order: in r²SCAN+rVV10 and on the same k-points, another state, with opposed spins and no net moment, has a gap that is 0.06 eV wider."]}, "run_times": {"this_property": ["r²SCAN+rVV10 relaxation in a fixed cell, 9 runs (34 atoms, 140 k-points, spin-polarised): from 23 s (1 step) to 86 s (9 steps) on 16 vCPUs (AMD EPYC), summing to 8.0 min.", "r²SCAN+rVV10 single point with band energies, 3 runs (34 atoms, 140 k-points, bands at 60 k-points, spin-polarised): 24 to 29 s each on 16 vCPUs (AMD EPYC), summing to 80 s.", "Together these used 2.5 vCPU-hours."]}}